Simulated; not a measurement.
{"formula": "Cr2TiSe4", "space_group": "Cm", "property": "relaxed structure and formation energy", "method": {"name": "r²SCAN", "program": "dft", "known_error": "On magnetic metals in our tests, it missed measured formation enthalpies by 0.08 eV per atom and volumes by 2% on average. Its competing phases and elements may have used any of our builds. Put on one zero, their energies agreed within 0.13 meV per atom in nine of ten, but about one magnetic run in fifty ended in another state."}, "notes": ["A learned potential took the relaxation's first steps, and DFT finished it. No distortion of lower symmetry was looked for, except any that an order of spins or orbitals brings, so the crystal may be unstable against one.", "The hull is built from a list of measured and predicted phases of these elements, in the same method. Most of those were relaxed by a learned potential and then loosely by DFT, which in a few left the potential's cell as it was.", "In our tests the cohesive energies of 22 transition metals missed by 0.4 eV per atom on average, and a compound carries its elements' errors in proportion.", "A label such as Cr1 counts that element's sites, in the structure's order.", "The relaxed crystal is itself among the listed phases, one from the Materials Project.", "Without a U, r²SCAN can turn an insulating sulfide or selenide with moments into a metal, as r²SCAN did GaV₄S₈ in our tests, though most such metals had no gap in HSE06 either.", "r²SCAN can give a metal moments that are too large, or that the real one lacks, and can choose the wrong order."], "caution": "Some of these results are doubtful; see the notes after them.", "structure": {"cell": {"a": 13.448, "b": 3.663, "c": 6.422, "beta": 115.98}, "sites": [["Cr", "2a", 0, 0, 0], ["Cr", "2a", 0.261, 0, 0.2806], ["Ti", "2a", 0.5205, 0, 0.5729], ["Se", "2a", 0.1422, 0, 0.8299], ["Se", "2a", 0.3806, 0, 0.7324], ["Se", "2a", 0.6259, 0, 0.2989], ["Se", "2a", 0.8962, 0, 0.2564]], "relaxed_in": "r²SCAN", "before_relaxation": {"source": "a calculated one from the Alexandria database", "space_group": "Cm", "cell": {"a": 13.33, "b": 3.592, "c": 6.343, "beta": 116.49}, "sites": [["Cr", "2a", 0, 0, 0], ["Cr", "2a", 0.2613, 0, 0.2965], ["Ti", "2a", 0.512, 0, 0.5853], ["Se", "2a", 0.1435, 0, 0.8454], ["Se", "2a", 0.3705, 0, 0.7461], ["Se", "2a", 0.6237, 0, 0.313], ["Se", "2a", 0.893, 0, 0.2625]]}}, "values": {"formation_energy_eV_per_atom": -0.993, "energy_above_hull_meV_per_atom": 17, "cohesive_energy_eV_per_atom": 4.1, "band_gap_eV": 0.0, "states_at_fermi_level_per_eV_per_atom": 0.25, "unenhanced_sommerfeld_coefficient_mJ_per_K2_per_mol_of_atoms": 0.58, "density_g_per_cm3": 5.46, "volume_Å3_per_atom": 20.31, "magnetic_order": "ferromagnetic", "kind_of_order_is_decided_in_this_method": true, "net_moment_μB_per_formula_unit": 8.0, "dimensions_of_bonding": 3, "is_polar": true, "nearest_neighbours_Å": {"Ti–Se": 2.51, "Cr–Se": 2.54}, "neighbours": {"Cr1": "6 Se (2 at 2.54, 2 at 2.58 and 2 at 2.66 Å) [CrSe₆ octahedron, angles 84 to 95°]", "Cr2": "6 Se (3 at 2.62 and 3 at 2.63 Å), 1 Ti at 3.16 Å and 1 Cr at 3.17 Å [CrSe₆ octahedron]", "Ti": "6 Se (1 at 2.51, 2 at 2.53 and 3 at 2.70 Å) and 1 Cr at 3.16 Å [TiSe₆ octahedron, angles 81 to 97°]", "Se1": "2 Ti at 2.53 Å and 2 Cr at 2.58 and 2.62 Å", "Se2": "1 Ti at 2.51 Å and 3 Cr (2 at 2.54 and 1 at 2.63 Å)", "Se3": "4 Cr (2 at 2.62 and 2 at 2.66 Å) and 1 Ti at 2.70 Å", "Se4": "3 Cr (1 at 2.58 and 2 at 2.63 Å) and 2 Ti at 2.70 Å"}, "shortest_distances_of_other_pairs_Å": {"Ti–Ti": 3.66}, "lowest_mixture_of_other_formulas": [{"formula": "Cr3Se4", "space_group": "C2/m", "share_of_atoms": 0.5, "formation_energy_eV_per_atom": -0.826, "structure_is_from": "the Materials Project"}, {"formula": "CrTi2Se4", "space_group": "C2/m", "share_of_atoms": 0.5, "formation_energy_eV_per_atom": -1.19, "structure_is_from": "the Materials Project"}], "energy_above_that_mixture_meV_per_atom": 15}, "notes_on_the_results": {"notes": ["The states at the Fermi level are averaged over about 0.1 eV. Its bands overlap so little that this average may be what gives it most of them, so they and the Sommerfeld coefficient are only rough.", "Through its 6 Se, Cr1 shares a face with 1 Cr, edges with 2 Cr and 4 Ti, and corners with 6 Cr (Cr–Se–Cr 128 to 133°). Through its 6 Se, Cr2 shares faces with 1 Cr and 1 Ti, edges with 2 Cr, and corners with 6 Cr (Cr–Se–Cr 128 to 133°) and 6 Ti. Through its 6 Se, Ti shares a face with 1 Cr, edges with 4 Cr and 2 Ti, and corners with 6 Cr.", "The formation energy is relative to antiferromagnetic bcc Cr, ω-Ti (lower in r²SCAN than its usual form) and trigonal Se.", "The crystal lies 17 meV per atom above another structure of this formula, one from the Materials Project in space group C2/m. That structure has a formation energy of −1.011 eV per atom and 20.3 Å³ per atom, and is listed with 7 atoms in its primitive cell. On its own mesh of k-points, that structure's gap is zero in r²SCAN (a full calculation may find another magnetic order, and a gap that differs by about 1 eV).", "It has no gap, as the valence and conduction bands overlap, by at least 0.19 eV."]}, "run_times": {"relaxation_and_ground_state": ["The learned potential PET-OMat, first guess at the structure, which DFT may not use (7 atoms): 9 s on 4 vCPUs (Intel Xeon).", "r²SCAN single point (7 atoms, 64 k-points, spin-polarised): 16 s on 4 vCPUs (AMD EPYC).", "r²SCAN single point, 33 runs (spin-polarised): from 9 s (7 atoms, 432 k-points, light settings) to 63 s (28 atoms, 96 k-points, light settings) on 16 vCPUs, summing to 13 min.", "r²SCAN relaxation, 3 runs (spin-polarised): from 22 s (7 atoms, 288 k-points, 7 steps) to 42 s (14 atoms, 160 k-points, 9 steps) on 16 vCPUs (AMD EPYC), summing to 99 s.", "r²SCAN single point with band energies, 4 runs (7 atoms, 648 k-points, spin-polarised): from 26 s (bands at 10 k-points) to 39 s (bands at 414 k-points) on 16 vCPUs, summing to 2.2 min.", "Together these used 4.6 vCPU-hours."]}}